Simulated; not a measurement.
{"series": "Scattering at Al3Ti(112), under a thin layer or a sheet", "what_changes": "the layer", "about": "These values are gathered from the members' own records, and the series may have further members that aren't given here. A pair of members is compared in the methods that have both. The methods disagree on it if two put it in opposite orders, each by more than any stated margin, and it's otherwise too close to tell if one is within that margin. Signs are counted likewise. A percentage is null where the mean size is within the margin. Agreement between methods doesn't show that they're right.", "quantities": [{"quantity": "drift_lost", "methods_and_checks": ["Plane-wave PAW DFT in the DFT code gave the probabilities with which the face reflects each Bloch state at the Fermi level of a half-infinite crystal into each other one. Boltzmann's equation then gave what that costs a current along the face, with the crystal's own band velocities and one mean free path for all states. Nothing is fitted. Structures were relaxed in r²SCAN (with rVV10 under a sheet), in cells about 1 nm wide, but for steps and ordered layers. A learned potential first relaxed any defects and roughness, and annealed or melted any cover that was laid at random, which may have ordered. All methods share those structures. Faces and their endings were chosen by their geometry, and not by their energies. drift_lost is 0 for a face that keeps every electron's velocity along it, and 1 for a diffuse one, and it passes 1 where electrons are turned back. One minus it is the specularity that gives a thick film the same resistivity under Fuchs' boundary condition on this crystal's own Fermi surface. That isn't the one that the free-electron formula would fit, nor the share that keeps its wavevector. The added resistivity times the thickness is for one such face on a film that is much thicker than the mean free path, and doesn't depend on that path. Both are means over the current's directions in the face, unless one is named. A point defect's cross-section is the rise in drift_lost over the flat bare face's, times the area for each defect. The atoms are frozen. Left out are roughness on scales beyond the cell, any conduction by surface states or by a covering layer itself, collisions while an electron lingers at the face, and a thin film's own quantised bands. This method missed its lab check. The main method differed from 14 measured rises in resistivity of thin single-crystal films, of 6 elemental metals, by a factor of 1.8 on average (all too low), with a guessed roughness or cover and the other face diffuse. In the one magnet it was over fourfold too low. It differed from 12 measured effects of covering or roughening a face by a factor of 2.0 on average, and on differences between one metal's covers did hardly better than predicting none. Nearly all of those measurements are from one laboratory. No compound has a firm check. Earlier calculations of scattering at faces missed too. For adsorbates in eight small cells, a cutoff of 570 eV, a thicker slab and a denser self-consistent mesh each moved drift_lost by at most 1.5%, four times the summed k-points by at most 3% (but one bare face's by 7%), and a deeper and finer relaxation by at most 6%. Cells 1.5 times as wide moved it by at most 3% for four rough faces and by +13% for an oxidised one, and raised four lone adsorbates' cross-sections by 0 to 23%. A smearing of 0.2 eV can itself change a face's reflections. Quantum wave packets, in tight-binding models fitted to DFT, were run on wide unrelaxed films 4 to 10 nm thick, with a lifetime of 15 fs. Their rise over the bulk's resistivity was the following multiple of this model's for the same finite film: 1.07 to 1.4 for rough Cu(111) and Cu(100), 1.4 to 1.6 for rough Rh(111), 1.6 to 2.4 for rough Mo(100), 0.8 to 0.9 for flat Cu(111), 1.2 to 1.3 for flat Rh(111), and 1.6 to 1.9 for flat Mo(100). On flat Cu(100) they gave a rise of 2 to 4%, where this model gives under 0.5%."], "members": [{"member": "flat and bare", "r²SCAN": 0.688, "PBEsol": 0.713, "LAK": 0.689}, {"member": "a thin quenched layer of Al2O3", "r²SCAN": 0.876, "PBEsol": 0.881, "LAK": 0.872}, {"member": "a thin quenched layer of SiO2", "r²SCAN": 0.917, "PBEsol": 0.925, "LAK": 0.915}, {"member": "a thin quenched layer of TiN", "note": "So thin a layer of TiN can crystallise as it cools, and its scattering then hangs on how its count of atoms fits the cell. Here one sample formed planes, of 3+21+24 atoms. Sample 2 of the layer is at least partly crystalline: in its most ordered slice of 16 heavy atoms, the strongest Bragg peak off the normal is 0.83 of the way from that of random places to a lattice's.", "r²SCAN": 0.889, "PBEsol": 0.909, "LAK": 0.885}], "agreement": {"margin": 0.02, "all methods": {"on_each_member's_sign": {"agree": 4, "disagree": 0}, "on_each_pair's_order": {"agree": 4, "disagree": 0, "too_close_to_tell": 2}}, "PBEsol against r²SCAN": {"on_each_member's_sign": {"agree": 4, "disagree": 0}, "on_each_pair's_order": {"agree": 4, "disagree": 0, "too_close_to_tell": 2}, "mean_difference": 0.0145, "mean_absolute_difference_as_percent_of_the_mean_size": 1.7, "mean_absolute_difference_in_changes_between_members_as_percent_of_their_mean_size": 10.3}, "LAK against r²SCAN": {"on_each_member's_sign": {"agree": 4, "disagree": 0}, "on_each_pair's_order": {"agree": 5, "disagree": 0, "too_close_to_tell": 1}, "mean_difference": -0.00225, "mean_absolute_difference_as_percent_of_the_mean_size": 0.3, "mean_absolute_difference_in_changes_between_members_as_percent_of_their_mean_size": 2.4}}}]}